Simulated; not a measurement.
{"formula": "ScAlN2", "space_group": "Pmc2_1", "property": "point defect", "of": {"defect": "Mg on Al's site"}, "method": {"name": "r²SCAN supercell at one k-point, searched from several starting structures in PBEsol, corrected for its size, and set against HSE06's band edges", "program": "VASP 6.6.1, with our DFT code for the band edges and the permittivity, and pydefect 0.10.1 for the correction", "known_error": "Twenty-four acceptors' levels were 0.26 eV from measured ones on average, and mostly too deep; formation energies were 0.5 eV off for Schottky and Frenkel pairs, nearly all in halides, and a like calculation of neutral oxygen vacancies was 0.8 eV off."}, "notes": ["Charges from +3 to −1 were calculated, in a supercell of 64 atoms whose images lie 9.9 Å apart. There, at one mean-value k-point, away from Γ, VASP relaxed 14 defect structures with PBEsol, and then, with r²SCAN, the best at each charge that the defect held. A relaxation stops, often at its first step in the second functional, once it is predicted to gain under 4 meV more in the first or 8 meV in the second, and that gain is counted. One that runs out of steps may have up to 50 meV left. The size correction (after Kumagai and Oba) uses a static permittivity of 9.8 to 15.4 by axis.", "The remaining notes are on the crystal's structure and ground state.", "The gap in r²SCAN is typically 20 to 30% too narrow, by our tests."], "caution": "Some of these results are doubtful; see the notes after them.", "values": {"host_band_gap_eV": 4.22, "stable_charges": null, "transition_levels": [{"charges": "+2/+1", "above_valence_band_eV": null, "below_conduction_band_eV": null}, {"charges": "+1/-1", "above_valence_band_eV": null, "below_conduction_band_eV": null}], "formation_energy_with_fermi_level_at_valence_band_top_eV": {"+2": 0.87, "+1": null, "-1": 2.26}, "formation_energy_with_fermi_level_in_mid_gap_eV": 0.15, "growth_for_these_energies": {"favours_the_defect": "most", "chemical_potentials_from_elements_at_0_K_eV": {"Mg": -0.85, "Al": -2.23}, "in_equilibrium_with": ["the phases into which the crystal would decompose, in its place", "N₂ gas at 1000 K and 1 bar", "solid ScN from the Materials Project", "solid Mg₃N₂ from the Materials Project"]}, "unpaired_electrons": {"+2": 1, "+1": 0, "-1": 0}}, "structure": {"cell": {"a": 3.323, "b": 5.904, "c": 4.952}, "sites": [["Sc", "2a", 0, 0.1755, 0], ["Al", "2b", 0.5, 0.3403, 0.4814], ["N", "2a", 0, 0.1831, 0.5643], ["N", "2b", 0.5, 0.3594, 0.1015]], "relaxed_in": "r²SCAN", "starting_structure": "an ordered model of a disordered alloy, made by putting other elements into a structure from the Materials Project or the Crystallography Open Database and relaxing it with the learned potential PET-OMat"}, "ground_state": {"method": "r²SCAN", "program": "our DFT code", "energy_above_hull_meV_per_atom": 197, "magnetic_order": "none"}, "notes_on_the_results": {"notes": ["Aligned by the mean electrostatic potential, HSE06's valence-band top lies 0.62 eV below r²SCAN's, and its conduction-band bottom 0.20 eV above r²SCAN's, whose gap is 3.41 eV with the supercell's settings. Unless it is said below, a deep level stays put while those edges move, so its depth changes by that edge's shift.", "At a charge of −1, it has 4 N at 2.02 to 2.12 Å, where Al had 4 N at 1.87 to 1.95 Å. At a charge of +2, with one unpaired electron and 75% of the atoms' spin on two N, it has 5 N at 1.98 to 2.39 Å, where Al had 4 N at 1.87 to 1.95 Å, and lies 0.6 Å off the site, and one N atom has moved 1.2 Å off its site.", "These energies put the crystal 197 meV per atom above its competing phases of other formulas, so it is taken as level with them, which narrows the chemical potentials' range or fixes them.", "The following capture's numbers are only for information, and aren't settled, since one of its two states is never stable. At a charge of 0 the defect can capture an electron from the conduction-band bottom, which frees 3.81 eV. The atoms then move, by 0.9 amu^½ Å in mass-weighted distance, and give 0.46 eV to phonons, so the emission peaks at 3.35 eV. Of that relaxation, 0.20 eV is the correction for the cell's size, mostly for the ions' polarisation beyond it. The motion and its forces are only those within the cell. By the forces that set off that motion, the phonons' mean energy is 68 meV, and so the Huang–Rhys factor is 6.7. That makes the band 0.41 eV wide at half its height in the cold, and 0.45 eV at 300 K. The two states' parabolas cross 6.1 eV up, which is the classical barrier to capture without light. Any error in HSE06's gap passes into these energies. This capture is at the level (0/−1), 0.42 eV above the valence-band top and 3.81 eV below the conduction-band bottom. That isn't among the levels above, since the state at a charge of 0 misses being stable by 0.05 eV where it comes nearest. In that state the hole traps itself. 37% of its orbital is on one N, with 16% in all on two more N nearby. The first N's bond to Al, of 1.85 Å, lengthens by 0.02 Å, its 2 bonds to Sc, of 2.02 Å, lengthen by 0.05 Å, and its bond to Mg, of 2.06 Å, lengthens by 0.10 Å.", "The closed shell at a charge of +1 came out unstable beside a stable open one, from whose structure it wasn't started. So a lower form or spin of it may have been missed, and its energy and levels aren't settled.", "These numbers aren't settled, and are only for information. The charges that came out stable are +2 and −1. With the Fermi level at the valence-band top, the formation energy came out at 1.53 eV at a charge of +1. Counted from the valence-band top, the runs put the level (+2/−1) at 0.47 eV.", "With the Fermi level at the valence-band top, the formation energy is 1.84 eV at a charge of 0. By these runs that charge is never stable.", "N₂ is taken as no richer than at 1000 K and 1 bar, and all else is at 0 K. With the Fermi level less than 1.96 eV below the conduction-band bottom its energy is below zero, so it would form until it had pushed the Fermi level back. No growth is in equilibrium with so unstable a crystal. Its own atoms' chemical potentials are on average 0.20 eV higher than those that are used, and one element's may be several times that, which would shift the formation energies, but not the levels.", "Its structure at a charge of +1 isn't described here, and may differ by bonds that are broken or made. Only the nearest neighbours are listed, so longer bonds may be left out. HSE06 often makes so wide a gap too narrow, by a few tenths of an eV or, in the widest, by over 2 eV, so levels may lie further from one edge or both than is given, and one just inside the true gap may be missed. The edges' error also passes into the formation energies of charged states, and of those with a shallow or localised carrier.", "The remaining notes are on the crystal's structure and ground state.", "Another structure of this formula, one from the Materials Project in space group Pna2_1, lies 20 meV per atom below the crystal."]}, "run_times": {"this_property": ["Our DFT code, r²SCAN single point (8 atoms, 90 k-points): 6 s on 4 vCPUs (Intel Xeon).", "Our DFT code, HSE06 single point with band energies (8 atoms, 64 k-points, bands at 2 k-points): 16 s on 16 vCPUs (AMD EPYC).", "Our DFT code, r²SCAN single point with band energies (8 atoms, 250 k-points, bands at 4 k-points): 10 s on 4 vCPUs (Intel Xeon).", "Our DFT code, r²SCAN DFPT Γ-point phonons, permittivity and Born charges with their ground state (8 atoms, 90 k-points, further k-points of its own for the field's response): 10 s on 16 vCPUs (AMD EPYC).", "pydefect, finite-size charge corrections, 22 runs: 2 to 5 s each on 4 vCPUs (Intel Xeon), summing to 53 s.", "Its runs, timed or not, include those on the perfect crystal, and any on an element, but not those behind its hull of competing phases."]}}